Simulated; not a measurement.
{"formula": "La2Cu4Ga3Al", "space_group": "P-4m2", "property": "orbital make-up of the electronic states", "method": {"name": "r²SCAN, with Löwdin's projections of the states", "program": "our DFT code", "known_error": "In our tests on 61 crystals, our DFT code and VASP agreed within 0.05 eV on a centre and 1 point on a share nine times in ten, but another choice of orbitals often changes a share by 10 to 60% of itself, and typically moves a centre by 0.1 eV, or by 0.3 for an early metal's d and 0.7 for a metal's p."}, "notes": ["Our DFT code projects the states on free atoms' orbitals, made orthogonal by Löwdin's method, and our own script averages over energy, so counts and shares are approximate.", "A shell's centre is the mean energy of the middle 80% of its filled states, over all its element's atoms, and its marks are the means around their 10% and 90% points. Its count includes its share of the bonds, so a formally empty shell has one too.", "Energies are from the Fermi level, and states are counted down to −12 eV, or −17 for La 5d, Ga 4s, Ga 4p and Al 3p. A shell may have gaps between its marks, so its centre is a mean and needn't be a level. Weight in a distant band can pull a mark far out, and the centre too.", "Densities of states are of both spins, and are converged to about 5%, except beside narrow peaks and in dips. Those at the Fermi level are averaged over about 0.1 eV, so beside a steep edge they take in its tail.", "The rest of the states lies in shells that aren't named, such as most elements' outer s, or in no orbital, as between the atoms. Most metals' empty p shells aren't projected on, so their neighbours' counts and shares take in part of that weight.", "The d shell of La is wide enough to take in part of the neighbours' states, so its weight in the filled states and at the Fermi level can be too high.", "The f shell of La is empty in the free atom, so its count is mixed in from other states, and its weight in the filled states and at the Fermi level depends much on the projection."], "values": {"filled_shells": {"La 5d": {"electrons_per_atom": 2.2, "centre_eV": -2.26, "lower_mark_eV": -6.6, "upper_mark_eV": -0.2}, "La 4f": {"electrons_per_atom": 0.2, "centre_eV": -1.7, "lower_mark_eV": -4.5, "upper_mark_eV": -0.2}, "Cu 3d": {"electrons_per_atom": 9.7, "centre_eV": -3.23, "lower_mark_eV": -3.9, "upper_mark_eV": -2.5}, "Ga 4s": {"electrons_per_atom": 1.3, "centre_eV": -6.34, "lower_mark_eV": -8.3, "upper_mark_eV": -1.8}, "Ga 4p": {"electrons_per_atom": 2.5, "centre_eV": -2.38, "lower_mark_eV": -6.4, "upper_mark_eV": -0.3}, "Al 3p": {"electrons_per_atom": 2.3, "centre_eV": -2.81, "lower_mark_eV": -7.9, "upper_mark_eV": -0.4}}, "states_at_the_fermi_level_per_eV_per_atom": 0.58, "mean_states_per_eV_per_atom_in_ranges_from_the_fermi_level": {"−1.5 to 0 eV": 0.57, "−0.3 to 0 eV": 0.64, "0 to 0.3 eV": 0.5, "0 to 1.5 eV": 0.36}, "shares_at_the_fermi_level_percent": {"La 5d": 36, "Ga 4p": 33, "Cu 3d": 10, "Al 3p": 8, "La 4f": 3, "Ga 4s": 2, "the rest": 8}, "states_at_the_fermi_level_per_eV_per_atom_of_its_element": {"La 5d": 1.03, "La 4f": 0.082, "Cu 3d": 0.15, "Ga 4s": 0.035, "Ga 4p": 0.63, "Al 3p": 0.48}}, "structure": {"cell": {"a": 4.262, "c": 10.122}, "sites": [["La", "2g", 0, 0.5, 0.2432], ["Cu", "1a", 0, 0, 0], ["Cu", "1b", 0.5, 0.5, 0], ["Cu", "2g", 0, 0.5, 0.6306], ["Ga", "1c", 0.5, 0.5, 0.5], ["Ga", "2g", 0, 0.5, 0.8749], ["Al", "1d", 0, 0, 0.5]], "relaxed_in": "r²SCAN", "starting_structure": "a calculated one from the Alexandria database"}, "ground_state": {"method": "r²SCAN", "program": "our DFT code", "energy_above_hull_meV_per_atom": 35, "magnetic_order": "none"}, "notes_on_the_results": {"notes": ["Within 1.5 eV of the Fermi level the density of states, per eV and atom and averaged over about 0.1 eV, is highest (0.77) at −0.35 eV. It stays above half of that from −2.28 to +0.47 eV, which reaches beyond those 1.5 eV. Within 1.5 eV of the Fermi level it is lowest (0.23) at the upper end of that range."]}, "run_times": {"this_property": ["Our DFT code, r²SCAN single point with density of states (10 atoms, 256 k-points, 1,792-point k-mesh for the density of states): 38 s on 16 vCPUs (AMD EPYC)."]}}